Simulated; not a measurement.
{"formula": "TaWCrMn", "space_group": "F-43m", "property": "Bader charges", "method": {"name": "r²SCAN, with Bader's analysis of the density", "program": "our DFT code", "known_error": "In our tests on over 100 crystals, our DFT code's and VASP's mean charges of an element differed by 0.01 e in the median, and by about 0.3 e at most, in perchlorates, where our DFT code's match a calculation with all the electrons."}, "notes": ["A Bader charge is not an oxidation state: in a salt it's usually smaller, and in an alloy it also counts how the atoms share the space.", "Our own script averages the atoms' charges, and gives any maximum of the density on a bond between two like atoms of a non-metal or metalloid to those atoms.", "Electrons between the atoms, as in an electride, count as an atom's unless the density has a maximum there.", "The values leave out spin–orbit coupling.", "The remaining notes are on the crystal's structure and ground state.", "r²SCAN puts the magnetic metals Cr, Fe and Co too low in energy beside many of their compounds, so one that has been made can seem unstable, most of all where that element is among its competing phases."], "structure": {"cell": {"a": 6.052}, "sites": [["Ta", "4a", 0, 0, 0], ["W", "4b", 0.5, 0.5, 0.5], ["Cr", "4c", 0.25, 0.25, 0.25], ["Mn", "4d", 0.75, 0.75, 0.75]], "relaxed_in": "r²SCAN", "starting_structure": "a calculated one from the Alexandria database"}, "values": {"mean_charges_e": {"Ta": 0.78, "W": -0.33, "Cr": -0.01, "Mn": -0.44}, "mean_basin_volumes_Å3": {"Ta": 14.0, "W": 17.3, "Cr": 11.6, "Mn": 12.6}}, "ground_state": {"method": "r²SCAN", "program": "our DFT code", "energy_above_hull_meV_per_atom": 129, "magnetic_order": "none"}, "notes_on_the_results": {"notes": ["The remaining notes are on the crystal's structure and ground state.", "Spin–orbit coupling takes the ground state's density of states at the Fermi level from 0.30 to 0.16 per eV per atom."]}, "run_times": {"this_property": ["Our DFT code, r²SCAN single point with Bader charges (4 atoms, 16×16×16 k-mesh): 21 s on 4 vCPUs (AMD EPYC)."]}}